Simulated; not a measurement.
{"formula": "Sc5Co2PtIn2", "space_group": "P4/mbm", "property": "relaxed structure and formation energy", "method": {"name": "r²SCAN", "program": "dft", "known_error": "On magnetic metals in our tests, it missed measured formation enthalpies by 0.08 eV per atom and volumes by 2% on average. Its competing phases and elements may have used any of our builds. Put on one zero, their energies agreed within 0.13 meV per atom in nine of ten, but about one magnetic run in fifty ended in another state."}, "notes": ["A learned potential took the relaxation's first steps, and DFT finished it. No distortion of lower symmetry was looked for, except any that an order of spins or orbitals brings, so the crystal may be unstable against one.", "The values with spin–orbit coupling rest on a further run, with no atom moved and the spins started along c. All the others leave it out.", "The hull is built from a list of measured and predicted phases of these elements, in the same method. Most of those were relaxed by a learned potential and then loosely by DFT, which in a few left the potential's cell as it was.", "In our tests the cohesive energies of 22 transition metals missed by 0.4 eV per atom on average, and a compound carries its elements' errors in proportion.", "The states at the Fermi level are averaged over about 0.1 eV.", "A label such as Sc1 counts that element's sites, in the structure's order.", "Our list of phases has no other structure of this formula, so none was compared.", "r²SCAN puts the magnetic metals Cr, Fe and Co too low in energy beside many of their compounds, so one that has been made can seem unstable, most of all where that element is among its competing phases. In our tests, the formation energies of CoSb, Co₂P, Zr₂Co, HfCo₂, FeGe, FeSi and Cr₃Si lay about 0.1 to 0.2 eV per atom above measured ones, but those of Pt's alloys with Cr or Fe (CrPt₃, FePt, FePt₃ and Fe₃Pt) lay about as far below.", "r²SCAN can give a metal moments that are too large, or that the real one lacks, and can choose the wrong order."], "caution": "Some of these results are doubtful; see the notes after them.", "structure": {"cell": {"a": 10.855, "c": 3.242}, "sites": [["Sc", "2c", 0, 0.5, 0.5], ["Sc", "8j", 0.0711, 0.2008, 0.5], ["Co", "4g", 0.3672, 0.8672, 0], ["Pt", "2a", 0, 0, 0], ["In", "4g", 0.1733, 0.6733, 0]], "relaxed_in": "r²SCAN", "before_relaxation": {"source": "a calculated one from the Alexandria database", "space_group": "P4/mbm", "cell": {"a": 10.822, "c": 3.285}, "sites": [["Sc", "2c", 0, 0.5, 0.5], ["Sc", "8j", 0.0719, 0.202, 0.5], ["Co", "4g", 0.3669, 0.8669, 0], ["Pt", "2a", 0, 0, 0], ["In", "4g", 0.1729, 0.6729, 0]]}}, "values": {"formation_energy_eV_per_atom": -0.533, "energy_above_hull_meV_per_atom": 114, "cohesive_energy_eV_per_atom": 4.54, "band_gap_eV": 0.0, "states_at_fermi_level_per_eV_per_atom": 0.51, "unenhanced_sommerfeld_coefficient_mJ_per_K2_per_mol_of_atoms": 1.2, "density_g_per_cm3": 6.67, "volume_Å3_per_atom": 19.1, "magnetic_order": "ferromagnetic", "kind_of_order_is_decided_in_this_method": false, "net_moment_μB_per_formula_unit": 0.67, "formation_energy_with_spin_orbit_eV_per_atom": -0.529, "band_gap_with_spin_orbit_eV": 0.0, "states_at_fermi_level_with_spin_orbit_per_eV_per_atom": 0.53, "dimensions_of_bonding": 3, "is_polar": false, "nearest_neighbours_Å": {"Sc–Co": 2.52, "Sc–Pt": 2.82, "Co–In": 2.98}, "neighbours": {"Sc1": "4 Co at 2.60 Å, 4 In at 3.12 Å and 6 Sc (2 at 3.24 and 4 at 3.34 Å)", "Sc2": "2 Co at 2.52 Å (80° apart), 2 Pt at 2.82 Å, 4 In (2 at 3.23 and 2 at 3.40 Å) and 5 Sc (2 at 3.24, 2 at 3.27 and 1 at 3.34 Å)", "Co": "6 Sc (4 at 2.52 and 2 at 2.60 Å), 3 In (1 at 2.98 and 2 at 3.35 Å) and 2 Co at 3.24 Å", "Pt": "8 Sc at 2.82 Å and 2 Pt at 3.24 Å", "In": "3 Co (1 at 2.98 and 2 at 3.35 Å), 10 Sc (2 at 3.12, 4 at 3.23 and 4 at 3.40 Å) and 2 In at 3.24 Å"}, "lowest_mixture_of_other_formulas": [{"formula": "Sc2CoIn", "space_group": "P4/mmm", "share_of_atoms": 0.56, "formation_energy_eV_per_atom": -0.466, "structure_is_from": "OQMD"}, {"formula": "Sc2CoPt", "space_group": "Fm-3m", "share_of_atoms": 0.24, "formation_energy_eV_per_atom": -0.857, "structure_is_from": "the Materials Project"}, {"formula": "Sc11Pt4In9", "space_group": "Cmmm", "share_of_atoms": 0.16, "formation_energy_eV_per_atom": -0.869, "structure_is_from": "Alexandria"}, {"formula": "Sc2Pt", "space_group": "Pnma", "share_of_atoms": 0.04, "formation_energy_eV_per_atom": -1.047, "structure_is_from": "the Materials Project"}], "energy_above_that_mixture_meV_per_atom": 114}, "notes_on_the_results": {"notes": ["The formation energy is relative to hcp Sc (ferromagnetic in r²SCAN, unlike the real metal; the moments lower that metal by about 40 meV per Sc atom), ferromagnetic fcc Co (lower in r²SCAN than its usual form), fcc Pt and tetragonal In.", "The magnetic order is undecided, since the lowest states are too close to rank with confidence."]}, "run_times": {"relaxation_and_ground_state": ["The learned potential PET-OMat, first guess at the structure, which DFT may not use (20 atoms): 19 s on 4 vCPUs (AMD EPYC).", "r²SCAN single point, 2 runs (20 atoms): 27 s (112 k-points, light settings) and 53 s (32 k-points, spin-polarised) on 4 vCPUs (Intel Xeon).", "r²SCAN single point, 9 runs (spin-polarised): from 20 s (20 atoms, 144 k-points, light settings) to 75 s (40 atoms, 56 k-points, light settings) on 16 vCPUs (Intel Xeon), summing to 6.5 min.", "r²SCAN relaxation (20 atoms, 108 k-points, spin-polarised, 5 steps): 40 s on 16 vCPUs (Intel Xeon).", "r²SCAN single point, 5 runs (40 atoms, spin-polarised, light settings): from 5.7 min to 41 min (both of those: 72 k-points) on 16 vCPUs (Intel Xeon), summing to 68 min.", "r²SCAN single point with band energies (20 atoms, 256 k-points, bands at 90 k-points, spin-polarised): 2.0 min on 16 vCPUs (Intel Xeon).", "r²SCAN single point with density of states (20 atoms, 81 k-points, 648-point k-mesh for the density of states, spin-polarised): 85 s on 16 vCPUs (Intel Xeon).", "r²SCAN+SOC single point with density of states (20 atoms, 81 k-points, 648-point k-mesh for the density of states): 3.5 min on 16 vCPUs (Intel Xeon).", "Together these used 22 vCPU-hours."]}}